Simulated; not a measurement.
{"formula": "Zr2Se3", "space_group": "P-31c", "property": "relaxed structure and formation energy", "method": {"name": "r²SCAN", "program": "dft", "known_error": "On compounds other than oxides and halides in our tests, it missed measured formation enthalpies by 0.06 eV per atom and volumes by 1.6% on average. Its competing phases and elements may have used any of our builds. Put on one zero, their energies agreed within 0.13 meV per atom in nine of ten, but about one magnetic run in fifty ended in another state."}, "notes": ["A learned potential took the relaxation's first steps, and DFT finished it. No distortion of lower symmetry was looked for, except any that an order of spins or orbitals brings, so the crystal may be unstable against one.", "The hull is built from a list of measured and predicted phases of these elements, in the same method. Most of those were relaxed by a learned potential and then loosely by DFT, which in a few left the potential's cell as it was.", "In our tests the cohesive energies of 22 transition metals missed by 0.4 eV per atom on average, and a compound carries its elements' errors in proportion.", "The states at the Fermi level are averaged over about 0.1 eV.", "A label such as Zr1 counts that element's sites, in the structure's order.", "The formation energy is relative to ω-Zr (lower in r²SCAN than its usual form) and trigonal Se."], "values": {"formation_energy_eV_per_atom": -1.567, "energy_above_hull_meV_per_atom": 23, "cohesive_energy_eV_per_atom": 5.36, "band_gap_eV": 0.0, "states_at_fermi_level_per_eV_per_atom": 0.42, "unenhanced_sommerfeld_coefficient_mJ_per_K2_per_mol_of_atoms": 0.99, "density_g_per_cm3": 5.87, "volume_Å3_per_atom": 23.73, "magnetic_order": "none", "dimensions_of_bonding": 3, "is_polar": false, "nearest_neighbours_Å": {"Zr–Se": 2.71}, "neighbours": {"Zr1": "6 Se at 2.71 Å [ZrSe₆ octahedron, angles 87 to 93°]", "Zr2": "6 Se at 2.71 Å and 2 Zr at 3.17 Å [ZrSe₆ octahedron]", "Zr3": "6 Se (3 at 2.74 and 3 at 2.75 Å) and 1 Zr at 3.17 Å [ZrSe₆ octahedron, angles 86 to 93°]", "Se": "4 Zr (2 at 2.71, 1 at 2.74 and 1 at 2.75 Å)"}, "lowest_mixture_of_other_formulas": [{"formula": "ZrSe2", "space_group": "P-3m1", "share_of_atoms": 0.6, "formation_energy_eV_per_atom": -1.577, "structure_is_from": "the Materials Project"}, {"formula": "ZrSe", "space_group": "P-6m2", "share_of_atoms": 0.4, "formation_energy_eV_per_atom": -1.554, "structure_is_from": "the Materials Project"}], "energy_above_that_mixture_meV_per_atom": 0}, "structure": {"cell": {"a": 6.541, "c": 12.806}, "sites": [["Zr", "2b", 0, 0, 0], ["Zr", "2c", "1/3", "2/3", 0.25], ["Zr", "4f", "1/3", "2/3", 0.0025], ["Se", "12i", 0.0056, 0.3317, 0.6285]], "relaxed_in": "r²SCAN", "before_relaxation": {"source": "a calculated one from the Open Quantum Materials Database", "space_group": "P-31c", "cell": {"a": 6.5, "c": 12.951}, "sites": [["Zr", "2b", 0, 0, 0], ["Zr", "2c", "1/3", "2/3", 0.25], ["Zr", "4f", "1/3", "2/3", 0.0032], ["Se", "12i", 0.0087, 0.3331, 0.63]]}}, "notes_on_the_results": {"notes": ["Through its 6 Se, Zr1 shares edges with 6 Zr, and corners with 6 Zr (Zr–Se–Zr 132°). Through its 6 Se, Zr2 shares faces with 2 Zr, and corners with 12 Zr (Zr–Se–Zr 131 to 132°). Through its 6 Se, Zr3 shares a face with 1 Zr, edges with 6 Zr, and corners with 3 Zr (Zr–Se–Zr 131°).", "The crystal lies 23 meV per atom above another structure of this formula, one built by analogy with a form of Hf₂Se₃, in space group Cc. That structure has a formation energy of −1.590 eV per atom and 23.4 Å³ per atom, and is listed with 20 atoms in its primitive cell. On its own mesh of k-points, that structure's gap is zero in r²SCAN.", "The relaxed crystal is itself among the listed phases, one built by analogy with a form of Ti₂Se₃.", "No lower state came from starting with parallel or opposed spins."]}, "run_times": {"relaxation_and_ground_state": ["The learned potential PET-MAD, first guess at the structure, which DFT may not use (20 atoms): 12 s on 4 vCPUs (AMD EPYC).", "r²SCAN single point, 2 runs (20 atoms): 25 s (75 k-points, light settings) and 50 s (32 k-points, spin-polarised) on 4 vCPUs (Intel Xeon).", "r²SCAN single point, 10 runs (20 atoms): from 10 s to 28 s (both of those: 75 k-points, spin-polarised, light settings) on 16 vCPUs, summing to 2.7 min.", "r²SCAN relaxation (20 atoms, 108 k-points, 6 steps): 15 s on 16 vCPUs (AMD EPYC).", "r²SCAN single point with band energies (20 atoms, 108 k-points, bands at 69 k-points): 37 s on 16 vCPUs (Intel Xeon).", "Together these used 62 vCPU-minutes."]}}